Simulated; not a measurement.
{"formula": "Ag2CdSiTe2Se2", "space_group": "C2", "property": "Pockels effect", "method": {"name": "r²SCAN perturbation theory for χ⁽²⁾, the Raman tensors and the Born charges, and r²SCAN+rVV10 finite displacements for the vibrations at Γ, in a clamped cell at 0 K and at low optical frequency", "program": "The DFT code, with our own scripts for combining those by Veithen, Gonze and Ghosez's formula", "known_error": "In our tests on three crystals whose gaps in r²SCAN are under 1.5 eV, CdSe's r was 0.9 times the measured one, GaAs's 1.4 times, and CuCl's had the wrong sign."}, "notes": ["r is in Voigt's notation, with x along a, y along b and z normal to both. Symmetry gives the entries that aren't listed, and all change sign in the inverted crystal.", "Each largest value is over all polarisations of the light and directions of the field. The field's sense, which isn't given, is the one that makes r positive, and its parts' signs follow that.", "A field E changes the refractive index n by −n³rE/2.", "The electrons' and the ions' parts are given for the six largest entries only.", "The values leave out spin–orbit coupling.", "The remaining notes are on the crystal's structure and ground state.", "r²SCAN+rVV10 puts Cu's and Ag's filled d levels too high, so such a compound's gap is typically 0.6 to 1.1 eV too narrow, and can close.", "With spin–orbit coupling a gap in r²SCAN+rVV10 is usually too narrow, so it needn't be nearer the real one than the gap without."], "structure": {"cell": {"a": 13.541, "b": 6.044, "c": 6.004, "beta": 114.75}, "sites": [["Ag", "4c", 0.2487, 0, 0.2842], ["Cd", "2a", 0, 0.533, 0], ["Si", "2b", 0, 0.051, 0.5], ["Te", "4c", 0.1277, 0.8039, 0.8387], ["Se", "4c", 0.1102, 0.253, 0.3738]], "relaxed_in": "r²SCAN+rVV10", "starting_structure": "a calculated one from the Open Quantum Materials Database"}, "values": {"largest_r_pm_per_V": 8.23, "largest_n3r_pm_per_V": 201, "largest_n3r_over_the_permittivity_along_the_field_pm_per_V": 18.1, "of_the_largest_r": {"light_polarised": "at θ = 45° from z and φ = 66° from x", "field": "at θ = 46° from z and φ = 62° from x", "electrons_part_pm_per_V": 7.23, "ions_part_pm_per_V": 1.0, "clamped_permittivity_along_the_field": 11.1, "vibrations_that_give_most": [{"frequency_cm-1": 172, "part_pm_per_V": 0.29, "kinetic_energy": "68% on Se, 16% on Cd and 10% on Te"}, {"frequency_cm-1": 133, "part_pm_per_V": 0.26, "kinetic_energy": "77% on Te and 12% on Cd"}]}, "r_pm_per_V": {"r43": 5.28, "r32": 5.03, "r22": 3.52, "r41": 3.17, "r52": 3.01, "r63": 2.57, "r12": -0.43, "r61": -0.36}, "electrons_parts_pm_per_V": {"r43": 4.52, "r32": 4.34, "r22": 3.14, "r41": 2.65, "r52": 2.48, "r63": 2.53}, "ions_parts_pm_per_V": {"r43": 0.76, "r32": 0.69, "r22": 0.39, "r41": 0.52, "r52": 0.53, "r63": 0.04}, "refractive_indices_for_light_polarised": {"at θ = 53° from z and φ = 180° from x": 2.813, "along b": 2.864, "at θ = 37° from z and φ = 0° from x": 2.934}}, "ground_state": {"method": "r²SCAN+rVV10", "program": "dft", "energy_above_hull_meV_per_atom": 60, "magnetic_order": "none"}, "notes_on_the_results": {"notes": ["The electrons' response keeps r²SCAN's own gap, which is about 0.9 eV on its k-mesh, though a mesh can miss the band edges. The cell is clamped, as above its acoustic resonances, so the part that a piezoelectric strain adds is left out.", "The product n³r is largest for about the same light and field as r.", "The ratio of n³r to the clamped permittivity along the field is largest for about the same light and field as r."]}, "run_times": {"this_property": ["r²SCAN DFPT Raman tensors and χ⁽²⁾ with their ground state (8 atoms, 4×4×4 k-mesh, 9×9×9 k-mesh for the density and further k-points of its own for the field's response): 24 min on 16 vCPUs (AMD EPYC).", "r²SCAN+rVV10 finite-difference Γ-point phonons with their ground state (8 atoms, 96 k-points): 8.3 min on 4 vCPUs (Intel Xeon).", "r²SCAN DFPT permittivity and Born charges with their ground state (8 atoms, 96 k-points, 320-point k-mesh for the density and further k-points of its own for the field's response): 3.1 min on 4 vCPUs (AMD EPYC 9R05).", "Together these used 7.1 vCPU-hours."]}}